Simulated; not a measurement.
{"formula": "EuCuTeF", "space_group": "P4/nmm", "property": "band gap and magnetic moments under pressure", "method": {"name": "r²SCAN, from cells of slightly less and more volume with the shape and atoms relaxed, at 0 K", "program": "dft", "known_error": "In our tests of r²SCAN on nine mostly stiff crystals without moments, the gap's dE/d ln V was on average 1.0 eV from the measured one and its dE/dP 7 meV per GPa, though a soft crystal's error per GPa can be many times that, and those tests say nothing of a magnet's slopes."}, "notes": ["The slopes leave out spin–orbit coupling, which can change them.", "The remaining notes are on the crystal's structure and ground state.", "r²SCAN can make the volume of a compound of divalent Eu 5% too small.", "r²SCAN puts europium's filled 4f states too high, so the real gap may be much wider than r²SCAN's.", "With spin–orbit coupling a gap in r²SCAN is usually too narrow, so it needn't be nearer the real one than the gap without.", "r²SCAN can choose the wrong magnetic order, or give one to a crystal that really has none."], "caution": "Some of these results are doubtful; see the notes after them.", "structure": {"origin_choice": 2, "cell": {"a": 4.205, "c": 9.148}, "sites": [["Eu", "2c", 0.25, 0.25, 0.3493], ["Cu", "2a", 0.75, 0.25, 0], ["Te", "2c", 0.25, 0.25, 0.8232], ["F", "2b", 0.75, 0.25, 0.5]], "relaxed_in": "r²SCAN", "starting_structure": "a calculated one from the Materials Project"}, "values": {"gap_slope_with_pressure_meV_per_GPa": -39.8, "gap_slope_with_log_volume_eV": 2.3, "least_direct_gap_slope_with_log_volume_eV": 2.38, "log_moment_slope_with_log_volume": 0.02, "hydrostatic_bulk_modulus_GPa": 57.7}, "ground_state": {"method": "r²SCAN", "program": "dft", "energy_above_hull_meV_per_atom": 37, "band_gap_eV": 0.88, "band_gap_with_spin_orbit_eV": 0.61, "magnetic_order": "ferromagnetic", "kind_of_order_is_decided_in_this_method": false}, "notes_on_the_results": {"notes": ["With 2% less and more volume (steps of 0.02 in ln V), and the shape and atoms relaxed, in the same magnetic order, the pressure changes by +1.21 and −1.10 GPa, which is a bulk modulus of 57.7 GPa. Each 1% of volume changes a by 0.24% and c by 0.52%.", "The r²SCAN gap changes by −43 meV when squeezed and by +49 meV when stretched, so dE/d ln V is 2.30 eV and dE/dP is −39.8 meV per GPa.", "The least direct gap changes by −45 meV when squeezed and by +50 meV when stretched, so its dE/d ln V is 2.38 eV and its dE/dP is −41.2 meV per GPa.", "The integral of the spin density's size, which is 1.78 μB per atom, changes by −0.04% when squeezed and by +0.04% when stretched, so d ln m/d ln V is 0.02. The net moment doesn't change.", "Its elastic constants didn't settle whether the structure is mechanically stable, and these results are for it with its symmetry kept.", "The remaining notes are on the crystal's structure and ground state.", "Going by its formulas, the lowest mixture of competing phases holds more trivalent Eu than the crystal does. r²SCAN binds that ion too weakly, and so puts the crystal too low against that mixture.", "The magnetic order is undecided, since the lowest states are too close to rank with confidence.", "The gap depends on the order: in r²SCAN and on the same k-points, another state, with opposed spins and no net moment, has a gap that is 0.06 eV wider."]}, "run_times": {"this_property": ["r²SCAN relaxation in a fixed cell, 5 runs (8 atoms, 256 k-points, spin-polarised): from 11 s (1 step) to 50 s (3 steps) on 16 vCPUs, summing to 1.8 min.", "r²SCAN single point with band energies, 3 runs (8 atoms, 256 k-points, spin-polarised): from 24 s (bands at 25 k-points) to 30 s (bands at 32 k-points) on 4 vCPUs (AMD EPYC), summing to 80 s.", "Together these used 34 vCPU-minutes."]}}